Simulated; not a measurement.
{"formula": "CuAg8Ga2", "space_group": "C2/m", "property": "Bader charges", "method": {"name": "r²SCAN, with Bader's analysis of the density", "program": "our DFT code", "known_error": "In our tests on over 100 crystals, our DFT code's and VASP's mean charges of an element differed by 0.01 e in the median, and by about 0.3 e at most, in perchlorates, where our DFT code's match a calculation with all the electrons."}, "notes": ["A Bader charge is not an oxidation state: in a salt it's usually smaller, and in an alloy it also counts how the atoms share the space.", "Our own script averages the atoms' charges, and gives any maximum of the density on a bond between two like atoms of a non-metal or metalloid to those atoms.", "Electrons between the atoms, as in an electride, count as an atom's unless the density has a maximum there."], "structure": {"cell": {"a": 14.391, "b": 4.123, "c": 6.402, "beta": 106.81}, "sites": [["Cu", "2a", 0, 0, 0], ["Ag", "4i", 0.0925, 0, 0.4504], ["Ag", "4i", 0.1784, 0, 0.9199], ["Ag", "4i", 0.362, 0, 0.8085], ["Ag", "4i", 0.4543, 0, 0.2651], ["Ga", "4i", 0.2766, 0, 0.356]], "relaxed_in": "r²SCAN", "starting_structure": "a calculated one from the Alexandria database"}, "values": {"mean_charges_e": {"Cu": 0.12, "Ag": -0.08, "Ga": 0.25}, "mean_basin_volumes_Å3": {"Cu": 13.5, "Ag": 17.2, "Ga": 15.3}}, "ground_state": {"method": "r²SCAN", "program": "our DFT code", "energy_above_hull_meV_per_atom": 66, "magnetic_order": "none"}, "run_times": {"this_property": ["Our DFT code, r²SCAN single point with Bader charges (11 atoms, 540 k-points): 28 s on 16 vCPUs (Intel Xeon)."]}}